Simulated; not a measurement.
{"formula": "Ca2P", "space_group": "I4/mmm", "property": "Bader charges", "method": {"name": "r²SCAN+rVV10, with Bader's analysis of the density", "program": "our DFT code", "known_error": "In our tests on over 100 crystals, our DFT code's and VASP's mean charges of an element differed by 0.01 e in the median, and by about 0.3 e at most, in perchlorates, where our DFT code's match a calculation with all the electrons."}, "notes": ["Sites are numbered by element in the order of the structure's list, and are given only where an element's atoms differ by 0.05 e or more.", "A Bader charge is not an oxidation state: in a salt it's usually smaller, and in an alloy it also counts how the atoms share the space.", "Our own script averages the atoms' charges, and gives any maximum of the density on a bond between two like atoms of a non-metal or metalloid to those atoms.", "Electrons between the atoms, as in an electride, count as an atom's unless the density has a maximum there."], "structure": {"cell": {"a": 4.442, "c": 15.423}, "sites": [["Ca", "4c", 0, 0.5, 0], ["Ca", "4e", 0, 0, 0.1802], ["P", "4e", 0, 0, 0.3661]], "relaxed_in": "r²SCAN+rVV10", "starting_structure": "a calculated one from the Open Quantum Materials Database"}, "values": {"mean_charges_e": {"Ca": 1.27, "P": -2.16}, "charges_of_unlike_sites_e": {"Ca1": 1.17, "Ca2": 1.38}, "mean_basin_volumes_Å3": {"Ca": 15.6, "P": 41.0}, "electrons_outside_the_atoms_per_formula_unit": 0.39}, "ground_state": {"method": "r²SCAN+rVV10", "program": "our DFT code", "energy_above_hull_meV_per_atom": 71, "magnetic_order": "none"}, "notes_on_the_results": {"notes": ["The density has maxima away from the nuclei, whose 0.39 electrons per formula unit belong to no atom.", "The basins leave out 5% of the cell, where the density is under 0.001 electrons per bohr³ or belongs to no atom."]}, "run_times": {"this_property": ["Our DFT code, r²SCAN+rVV10 single point with Bader charges (6 atoms, 576 k-points): 18 s on 4 vCPUs (Intel Xeon)."]}}